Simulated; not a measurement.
{"formula": "C6H12MnO14P2", "space_group": "P-1", "property": "magnetic ground state among collinear orders", "method": {"name": "r²SCAN+U+rVV10 (U = 1.7 eV on Mn)", "program": "dft", "known_error": "On oxides and halides with a U in our tests, it told rightly whether a magnet has a net moment or is an antiferromagnet in 158 of 184, missed measured ordered moments by 0.3 μB on average, and gave an order to 10 of 11 that really have none. Its competing phases and elements may have used one too. Put on one zero, their energies agreed within 0.13 meV per atom in nine of ten, but about one magnetic run in fifty ended in another state."}, "notes": ["The moments are spins alone, and a site's is that within a sphere whose radius is about 0.4 of its atom's shortest bond.", "In our tests on oxides of divalent Mn or Ni, the gap in r²SCAN with a U was mostly too narrow, by up to 1.8 eV."], "caution": "Some of these results are doubtful; see the notes after them.", "structure": {"cell": {"a": 5.222, "b": 5.422, "c": 11.547, "alpha": 83.24, "beta": 87.37, "gamma": 85.91}, "sites": [["Mn", "1a", 0, 0, 0], ["H", "2i", -0.0074, 0.9456, 0.3948], ["H", "2i", 0.2537, 0.0189, 0.2847], ["H", "2i", 0.2404, 0.1786, 0.7821], ["H", "2i", 0.3988, 0.7876, 0.8269], ["H", "2i", 0.4451, 0.1478, 0.8794], ["H", "2i", 0.4898, 0.7134, 0.4881], ["C", "2i", 0.007, 0.6827, 0.6743], ["C", "2i", 0.0874, 0.0814, 0.3352], ["C", "2i", 0.2322, 0.5993, 0.6025], ["P", "2i", 0.2675, 0.4738, 0.138], ["O", "2i", 0.0848, 0.5122, 0.2536], ["O", "2i", 0.1644, 0.2846, 0.0732], ["O", "2i", 0.2853, 0.7373, 0.0817], ["O", "2i", 0.2979, 0.069, 0.8502], ["O", "2i", 0.2969, 0.3757, 0.6017], ["O", "2i", 0.3479, 0.7795, 0.5413], ["O", "2i", 0.4624, 0.6154, 0.8123]], "relaxed_in": "r²SCAN+U+rVV10 (U = 1.7 eV on Mn)", "starting_structure": "a measured one from the Crystallography Open Database"}, "values": {"magnetic_order": "ferromagnetic", "kind_of_order_is_decided_in_this_method": false, "net_moment_μB_per_formula_unit": 5.0, "magnetisation_T": 0.18, "site_moments_μB": {"Mn": 4.23}, "list_of_orders": [{"order": "spins opposed in all of the Mn–Mn pairs at 5.22 Å, all at 5.42 Å and all at 11.55 Å", "energy_meV_per_magnetic_atom": -0.5}, {"order": "spins opposed in all of the Mn–Mn pairs at 5.22 Å, all at 5.42 Å and none at 11.55 Å", "energy_meV_per_magnetic_atom": -0.5}, {"order": "spins opposed in none of the Mn–Mn pairs at 5.22 Å, all at 5.42 Å and all at 11.55 Å", "energy_meV_per_magnetic_atom": -0.5}, {"order": "spins opposed in none of the Mn–Mn pairs at 5.22 Å, all at 5.42 Å and none at 11.55 Å", "energy_meV_per_magnetic_atom": -0.5}, {"order": "parallel spins", "energy_meV_per_magnetic_atom": 0}]}, "ground_state": {"method": "r²SCAN+U+rVV10", "program": "dft", "energy_above_hull_meV_per_atom": 132}, "notes_on_the_results": {"notes": ["By their coarse meshes of k-points, the list's energies can be several meV off.", "The lowest orders that were compared lie within 1 meV per magnetic atom of each other, so in this method the crystal would order only below about 10 K, if at all, unless other pairs of spins couple more strongly.", "Its volume ends 6% smaller than in the measured structure from which it began. The calculation leaves out thermal and zero-point expansion.", "The magnetic order is undecided, since the lowest states are too close to rank with confidence. One of them has opposed spins and no net moment, and the values are for another.", "No state is clearly lower than this one, of those found from eight collinear starts. The list's distances and energies, per Mn, are from rougher runs with fewer k-points, on the structure relaxed from parallel spins. With the full k-points, and relaxed only where that promised a gain, the best other state lies 0.5 meV per Mn lower. That is so slight that parallel spins are shown by convention. The list leaves out further states, from −0.1 up."]}}